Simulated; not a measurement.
{"formula": "ScFeP", "space_group": "P-62m", "property": "magnetic ground state among collinear orders", "method": {"name": "r²SCAN", "program": "dft", "known_error": "On metals of V to Ni other than oxides and halides in our tests, it told rightly whether a magnet has a net moment or is an antiferromagnet in 82 of 96, made strong magnets' net moments 14% too large on average, and gave moments to 13 of 22 that have no magnetic order. Its competing phases and elements may have used any of our builds. Put on one zero, their energies agreed within 0.13 meV per atom in nine of ten, but about one magnetic run in fifty ended in another state."}, "notes": ["The moments are spins alone, and a site's is that within a sphere whose radius is about 0.4 of its atom's shortest bond.", "Moments that are too large can reverse the polarisation's sign, as they do in iron.", "r²SCAN puts the magnetic metals Cr, Fe and Co too low in energy beside many of their compounds, so one that has been made can seem unstable, most of all where that element is among its competing phases.", "In our tests r²SCAN made most magnetic metals' net moments too large, a few by over half. A weak moment can be several times too large, and even a large one may not be real."], "caution": "Some of these results are doubtful; see the notes after them.", "values": {"magnetic_order": "ferrimagnetic", "kind_of_order_is_decided_in_this_method": true, "net_moment_μB_per_formula_unit": 0.48, "magnetisation_T": 0.13, "site_moments_μB": {"Sc": -0.09, "Fe": [1.98, -1.91]}, "spin_polarisation_at_fermi_level_percent": -34, "list_of_orders": [{"order": "the ground state's order (spins opposed in 2/3 of the Fe–Fe pairs at 2.73 Å, none at 3.62 Å and 2/3 at 4.30 Å)", "energy_meV_per_magnetic_atom": -31}, {"order": "spins opposed in 2/3 of the Fe–Fe pairs at 2.73 Å, none at 3.62 Å and 1/3 at 4.30 Å", "energy_meV_per_magnetic_atom": -23}, {"order": "spins opposed in none of the Fe–Fe pairs at 2.73 Å, none at 3.62 Å and 2/3 at 4.30 Å (2.4 μB on Fe)", "energy_meV_per_magnetic_atom": -0.9}, {"order": "parallel spins (2.4 μB on Fe)", "energy_meV_per_magnetic_atom": 0}]}, "structure": {"cell": {"a": 6.441, "c": 3.543}, "sites": [["Sc", "3f", 0.4079, 0, 0], ["Fe", "3g", 0.7563, 0, 0.5], ["P", "1a", 0, 0, 0], ["P", "2d", "1/3", "2/3", 0.5]], "relaxed_in": "r²SCAN", "starting_structure": "a calculated one from the Alexandria database"}, "ground_state": {"method": "r²SCAN", "program": "dft", "energy_above_hull_meV_per_atom": 106}, "notes_on_the_results": {"notes": ["By their coarse meshes of k-points, the list's energies can be several meV off.", "The polarisation is averaged over about 0.1 eV, and is negative since it favours the minority spin.", "Another structure of this formula, one built by analogy with a form of ScNiP, in space group Pnma, lies 44 meV per atom below the crystal.", "Spins are opposed in 2/3 of the Fe–Fe pairs at 2.72 Å and in none at 3.54 Å.", "This is the lowest state found from 15 collinear starts. The list's distances and energies, per Fe, are from rougher runs with fewer k-points, on the structure relaxed from parallel spins. With the two compared states relaxed and with the full k-points, this state lies 48 meV per Fe below parallel spins. The list leaves out further states, from +63 up.", "By our own fit to the orders' energies, the Fe–Fe pairs at 2.73 Å favour opposed spins, yet this order has 1/3 of them parallel. So a non-collinear order, which this search leaves out, may be lower.", "In its magnetic order, a distortion shifts atoms by up to 0.01 Å, which is averaged out in the structure that is given."]}}